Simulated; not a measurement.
{"material": "amorphous P₅Se₆₈S₂₇", "nominal_atomic_percent": {"P": 5.0, "S": 27.0, "Se": 68.0}, "how_its_cells_were_made": "A learned potential (a NEP) cooled 6 melts of about 100 atoms (starting temperature 1200 K) at 0.7 K/ps, under 0.3 GPa, and another, PET-MAD, annealed them. VASP, in r²SCAN+rVV10 without spin, then relaxed each glass's atoms and volume at 0 K. The melts were cooled under a load, which was chosen to bring six trial glasses near their measured densities. So fast a quench leaves more disorder than a real glass has, and the composition may really crystallise or unmix.", "cell": "Number 1 of 6. One cell's values scatter about the glass's.", "atoms_in_the_cell": {"P": 4, "S": 27, "Se": 67}, "structure": {"method": "A learned potential's quench, last relaxed in r²SCAN+rVV10 by our DFT code.", "cubic_cell_side_angstrom": 14.428, "positions_angstrom": {"P": [[6.93, 8.97, 5.48], [2.27, 3.86, 3.53], [4.79, 9.56, 10.19], [10.15, 13.45, 4.52]], "S": [[3.58, 8.6, 9.02], [5.3, 5.58, 9.94], [11.8, 6.32, 3.59], [7.79, 5.61, 5.81], [0.11, 8.0, 9.13], [9.9, 4.26, 10.66], [9.42, 8.31, 13.64], [1.57, 5.65, 2.43], [13.55, 2.5, 9.37], [0.14, 8.8, 2.75], [12.44, 3.91, 8.38], [11.04, 13.02, 13.61], [1.46, 2.22, 0.92], [5.14, 2.52, 7.35], [8.09, 10.43, 10.14], [10.89, 0.31, 2.95], [6.37, 10.11, 8.94], [11.32, 12.03, 11.84], [3.81, 4.95, 4.63], [3.63, 3.38, 12.09], [11.47, 13.75, 6.27], [14.09, 5.28, 1.73], [8.41, 10.05, 6.1], [8.59, 0.19, 5.12], [2.63, 7.89, 0.23], [1.71, 9.52, 3.68], [0.88, 1.89, 13.42]], "Se": [[12.18, 11.72, 6.65], [0.77, 6.0, 9.77], [0.57, 3.69, 5.16], [9.25, 11.8, 8.98], [2.98, 10.08, 0.27], [2.46, 5.41, 8.21], [1.91, 8.21, 5.67], [10.65, 7.5, 5.04], [5.24, 11.94, 4.73], [2.59, 13.93, 7.45], [1.74, 3.44, 7.18], [8.85, 11.12, 1.38], [6.07, 2.27, 3.83], [0.05, 12.24, 1.08], [14.03, 4.94, 13.97], [4.42, 1.69, 5.43], [11.7, 5.32, 9.9], [10.28, 5.57, 2.08], [9.79, 6.01, 6.67], [5.55, 8.46, 12.05], [8.45, 4.31, 9.01], [14.08, 7.1, 13.05], [3.17, 13.04, 2.02], [4.41, 6.59, 3.31], [0.8, 11.21, 9.15], [1.96, 14.36, 13.0], [10.91, 3.41, 1.67], [1.91, 0.01, 10.69], [9.73, 2.18, 3.46], [6.05, 5.5, 1.94], [8.09, 13.78, 12.1], [1.66, 11.81, 6.97], [12.02, 1.1, 10.14], [14.03, 11.36, 5.27], [7.16, 8.37, 3.27], [8.0, 9.97, 13.89], [11.5, 1.81, 12.32], [10.61, 8.6, 11.8], [6.21, 13.23, 6.47], [1.06, 10.97, 13.74], [14.13, 2.07, 2.26], [6.47, 0.18, 2.86], [2.07, 14.06, 3.86], [12.34, 11.37, 1.51], [3.6, 4.76, 13.77], [13.02, 7.93, 7.52], [6.75, 1.27, 8.27], [9.25, 9.3, 2.77], [8.93, 14.03, 9.98], [1.94, 7.43, 12.6], [12.36, 10.1, 12.24], [6.43, 7.07, 6.71], [8.71, 2.39, 7.62], [5.76, 14.18, 11.96], [12.71, 10.0, 3.45], [4.63, 13.02, 8.2], [14.23, 14.37, 3.36], [14.4, 13.21, 9.95], [14.41, 7.03, 5.75], [3.59, 11.26, 11.08], [5.51, 3.62, 10.94], [4.84, 9.85, 5.71], [4.75, 0.12, 1.19], [6.81, 6.89, 10.87], [4.82, 3.71, 1.13], [4.86, 12.19, 12.83], [12.58, 0.21, 13.65]]}}, "density": {"method": "The volume that VASP's r²SCAN+rVV10 gave after the learned potential's quench.", "known_error": "It was about 4% under the measured density in 32 chalcogenide glasses and films.", "g_per_cm3": 3.47}, "thermal_conductivity": {"method": "Calculated by the harmonic theory of Allen and Feldman, in r²SCAN+rVV10 without spin, by our plane-wave PAW DFT code. That relaxed the cell's atoms again at its volume, to 0.003 eV/Å, and found its force constants by perturbation theory, at 300 eV and Γ. They were interpolated to 4×4×4 wavevectors, with the long-ranged forces of the Born charges. A mode's diffusivity sums its couplings to the others by the heat flux, and we gave that sum's delta function a Gaussian's standard deviation of 0.42 meV, which is four spacings of the lower half of the modes. The modes have Bose–Einstein statistics, and the structure is frozen at every temperature. Anharmonicity, the long free paths of sound waves, any electrons' heat and a film's interfaces are left out.", "known_error": "It usually reads low, and it failed its check on changes. For about 35 chalcogenide glasses and films at room temperature, it gave a median of about 0.75 of the measured value, and 0.6 to 1.15 for eight in ten. Most bulk selenides read about 0.7, as did Ge₂Sb₂Te₅, the best-measured film, while one laboratory's films and two Te-rich glasses mostly read high. It followed the changes among bulk Ge–Ga–Se glasses, but among like tellurides it did worse than assuming none. Other temperatures are unchecked, and many such glasses soften or crystallise below 600 K.", "at_300_k_w_per_m_k": 0.116, "along_x_y_and_z_at_300_k_w_per_m_k": [0.113, 0.117, 0.118], "by_temperature_w_per_m_k": {"100 K": 0.108, "150 K": 0.112, "200 K": 0.114, "250 K": 0.115, "300 K": 0.116, "400 K": 0.116, "500 K": 0.117, "600 K": 0.117}}, "dielectric_response": {"method": "Perturbation theory in r²SCAN+rVV10 by our DFT code, on one shifted k-point, with the ions' part from the harmonic modes at Γ. One soft mode can dominate that part in a cell.", "known_error": "These weren't checked against measurements, and defect levels in a quenched cell's gap can inflate them. In 99 chalcogenide cells the electronic constant was a median 6% above that of a method in VASP, and the static one 9%.", "electronic_dielectric_constant": 6.28, "static_dielectric_constant": 8.15, "mean_born_charges_e": {"P": 1.84, "S": -0.43, "Se": 0.07}}, "run_times": ["r²SCAN+rVV10 relaxation, perturbation theory with a field and Allen–Feldman sums in our DFT code (98 atoms): 828 s on 16 vCPUs (AMD EPYC)."]}